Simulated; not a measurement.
{"formula": "AgCrZrS4", "space_group": "P2/m", "property": "electric field gradients and quadrupole couplings", "method": {"name": "r²SCAN", "program": "dft", "known_error": "In our tests on 74 crystals, none a known magnet or with a U, 83 quadrupole couplings lay typically 10% from the measured ones, but small ones can be far off, and in four salts with nearly degenerate d orbitals Fe's Mössbauer splittings were mostly 1.6 to 3 times too large."}, "notes": ["The gradients are for atoms at rest. Vzz is the tensor's principal value of largest size. A coupling is the size of eQVzz/h, for the isotope's tabulated quadrupole moment Q (Stone, IAEA, INDC(NDS)-0833, 2021). A site's number counts its element's sites in the structure's order.", "The gradients are those of the magnetic state, whose order, uneven filling of the orbitals or slight distortion can give a site a gradient or an asymmetry that the structure's symmetry forbids. Where it makes a site's atoms differ, the largest is given. An NQR line leaves out the hyperfine field of that order, which would split it.", "The remaining notes are on the crystal's structure and ground state.", "r²SCAN can choose the wrong magnetic order, or give one to a crystal that really has none."], "caution": "Some of these results are doubtful; see the notes after them.", "structure": {"cell": {"a": 6.176, "b": 3.613, "c": 6.457, "beta": 91.18}, "sites": [["Ag", "1a", 0, 0, 0], ["Cr", "1c", 0, 0, 0.5], ["Zr", "1h", 0.5, 0.5, 0.5], ["S", "2m", 0.319, 0, 0.2775], ["S", "2n", 0.1568, 0.5, 0.7141]], "relaxed_in": "r²SCAN", "starting_structure": "a calculated one from the Materials Project"}, "values": {"sites": {"Ag": {"Vzz_1e21_V_per_m2": -3.1, "asymmetry": 0.09}, "Cr": {"Vzz_1e21_V_per_m2": 1.12, "asymmetry": 0.6, "isotope": "53Cr", "quadrupole_coupling_size_MHz": 4.07, "highest_NQR_line_MHz": 2.15}, "Zr": {"Vzz_1e21_V_per_m2": -1.86, "asymmetry": 0.03, "isotope": "91Zr", "quadrupole_coupling_size_MHz": 7.93, "highest_NQR_line_MHz": 2.38}, "S1": {"Vzz_1e21_V_per_m2": -4.15, "asymmetry": 0.78, "Vzz_axis": "along b", "isotope": "33S", "quadrupole_coupling_size_MHz": 6.97, "highest_NQR_line_MHz": 3.82}, "S2": {"Vzz_1e21_V_per_m2": -4.11, "asymmetry": 0.92, "Vzz_axis": "at 76° to its shortest bond (to Cr)", "isotope": "33S", "quadrupole_coupling_size_MHz": 6.89, "highest_NQR_line_MHz": 3.9}}}, "ground_state": {"method": "r²SCAN", "program": "dft", "energy_above_hull_meV_per_atom": 28, "magnetic_order": "antiferromagnetic"}, "notes_on_the_results": {"notes": ["By Löwdin's projections, S1's p orbital along the axis of Vzz holds 1.60 electrons, and the two across it 1.56 each on average; S2's p orbital along the axis of Vzz holds 1.63 electrons, and the two across it 1.57 each on average. These counts move charge from anions to cations, so they compare only between sites with like neighbours, and to about 0.03 electron. In our tests an imbalance of under 0.2 electron followed the gradient poorly.", "Where the asymmetry is near 1, Vzz's sign and axis say little.", "The remaining notes are on the crystal's structure and ground state.", "Another structure of this formula, one from the Materials Project in space group Imma, lies 23 meV per atom below the crystal.", "Without a U, the gap in r²SCAN of a compound with moments on an open d shell can be several times too narrow."]}, "run_times": {"this_property": ["r²SCAN single point with electric field gradients (14 atoms, 120 k-points, spin-polarised): 13 s on 16 vCPUs (AMD EPYC).", "r²SCAN single point (14 atoms, 120 k-points, spin-polarised): 14 s on 16 vCPUs (AMD EPYC).", "Together these used 7.2 vCPU-minutes."]}}